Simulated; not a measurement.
{"formula": "Na", "space_group": "Im-3m", "property": "Bader charges", "method": {"name": "r²SCAN, with Bader's analysis of the density", "program": "our DFT code", "known_error": "In our tests on over 100 crystals, our DFT code's and VASP's mean charges of an element differed by 0.01 e in the median, and by about 0.3 e at most, in perchlorates, where our DFT code's match a calculation with all the electrons."}, "notes": ["A Bader charge is not an oxidation state: in a salt it's usually smaller, and in an alloy it also counts how the atoms share the space.", "Our own script averages the atoms' charges, and gives any maximum of the density on a bond between two like atoms of a non-metal or metalloid to those atoms.", "Electrons between the atoms, as in an electride, count as an atom's unless the density has a maximum there."], "caution": "Some of these results are doubtful; see the notes after them.", "values": {"mean_charges_e": {"Na": null}, "mean_basin_volumes_Å3": {"Na": 33.5}, "electrons_outside_the_atoms_per_formula_unit": null}, "structure": {"cell": {"a": 4.224}, "sites": [["Na", "2a", 0, 0, 0]], "relaxed_in": "r²SCAN", "starting_structure": "a calculated one from the Materials Project"}, "ground_state": {"method": "r²SCAN", "program": "our DFT code", "energy_above_hull_meV_per_atom": 0, "magnetic_order": "none"}, "notes_on_the_results": {"notes": ["The density has maxima away from the nuclei, whose 0.13 electrons per formula unit belong to no atom.", "Some are so faint that a small change of the density could remove them. Na has +0.13 e with them and about +0.00 without, so its charge is not settled.", "The basins leave out 11% of the cell, where the density is under 0.001 electrons per bohr³ or belongs to no atom.", "The remaining notes are on the crystal's structure and ground state.", "The crystal's relaxation began in space group I-43d with 8 atoms in the primitive cell, and ended within 0.03 Å of the higher symmetry of space group Im-3m."]}, "run_times": {"this_property": ["Our DFT code, r²SCAN single point with Bader charges (1 atom, 18×18×18 k-mesh): 3 s on 4 vCPUs (Intel Xeon)."]}}